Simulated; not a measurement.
{"formula": "ZnSiSb2", "space_group": "I-42d", "property": "infrared spectrum", "method": {"name": "r²SCAN+rVV10, from the harmonic vibrations at Γ and the Born charges, with the response to a field in r²SCAN", "program": "dft", "known_error": "In our tests of r²SCAN on 200 measured infrared and Raman lines of 41 crystals, half of the frequencies were within 1.6% and nine in ten within 7%, soft ones worst, but no intensity was compared with a measurement."}, "notes": ["By symmetry, the optical modes are A1 + 3B1, seen in Raman spectra alone; 3B2 + 6E, seen in both Raman and infrared spectra; and 2A2, seen in neither.", "Only a few kinds of bond are examined in naming a mode's motion, so it may also stretch others.", "The lines are at their harmonic, transverse frequencies. Stability away from Γ wasn't calculated. Intensities are areas, averaged over directions and for a mole of the formula as it's written. A relative one has the largest as 100, and is null where symmetry forbids the line. Brackets give the direction of the field that is absorbed. Only the main shares of the kinetic energy are given.", "The values leave out spin–orbit coupling.", "The remaining notes are on the crystal's structure and ground state.", "Without spin–orbit coupling, a narrow gap in r²SCAN+rVV10 of a compound of Sb, Te, Hg or Tl can be too wide as well as too narrow.", "With spin–orbit coupling a gap in r²SCAN+rVV10 is usually too narrow, so it needn't be nearer the real one than the gap without."], "structure": {"cell": {"a": 6.038, "c": 11.898}, "sites": [["Zn", "4a", 0, 0, 0], ["Si", "4b", 0, 0, 0.5], ["Sb", "8d", 0.2541, 0.25, 0.125]], "relaxed_in": "r²SCAN+rVV10", "starting_structure": "a calculated one from the Alexandria database"}, "values": {"infrared_active_lines": 9, "strongest_line_cm-1": 346, "its_intensity_km_per_mol": 82.4, "total_intensity_km_per_mol": 254, "highest_polar_longitudinal_frequency_cm-1": 348, "lines": [{"frequency_cm-1": 58, "symmetry": "E (⊥ c)", "relative_intensity": 0, "raman_active": true, "kinetic_energy": "Sb 63%, Zn 34%"}, {"frequency_cm-1": 88, "symmetry": "B2 (∥ c)", "relative_intensity": 0, "raman_active": true, "kinetic_energy": "Sb 63%, Zn 27%"}, {"frequency_cm-1": 89, "symmetry": "B1", "relative_intensity": null, "raman_active": true, "kinetic_energy": "Sb 56%, Zn 39%"}, {"frequency_cm-1": 90, "symmetry": "E (⊥ c)", "relative_intensity": 2, "raman_active": true, "kinetic_energy": "Sb 80%"}, {"frequency_cm-1": 145, "symmetry": "A1", "relative_intensity": null, "raman_active": true, "kinetic_energy": "Sb 100%"}, {"frequency_cm-1": 145, "symmetry": "A2", "relative_intensity": null, "raman_active": false, "kinetic_energy": "Sb 100%"}, {"frequency_cm-1": 162, "symmetry": "A2", "relative_intensity": null, "raman_active": false, "kinetic_energy": "Sb 100%"}, {"frequency_cm-1": 180, "symmetry": "E (⊥ c)", "relative_intensity": 43, "raman_active": true, "kinetic_energy": "Zn 77%, Sb 20%", "motion": "stretches Zn–Sb"}, {"frequency_cm-1": 196, "symmetry": "B1", "relative_intensity": null, "raman_active": true, "kinetic_energy": "Zn 61%, Sb 39%", "motion": "stretches Zn–Sb"}, {"frequency_cm-1": 201, "symmetry": "E (⊥ c)", "relative_intensity": 63, "raman_active": true, "kinetic_energy": "Zn 60%, Sb 40%", "motion": "stretches Zn–Sb"}, {"frequency_cm-1": 206, "symmetry": "B2 (∥ c)", "relative_intensity": 48, "raman_active": true, "kinetic_energy": "Zn 53%, Sb 47%", "motion": "stretches Zn–Sb"}, {"frequency_cm-1": 329, "symmetry": "B2 (∥ c)", "relative_intensity": 50, "raman_active": true, "kinetic_energy": "Si 82%, Sb 18%", "motion": "stretches Si–Sb"}, {"frequency_cm-1": 330, "symmetry": "E (⊥ c)", "relative_intensity": 2, "raman_active": true, "kinetic_energy": "Si 89%", "motion": "stretches Si–Sb"}, {"frequency_cm-1": 344, "symmetry": "B1", "relative_intensity": null, "raman_active": true, "kinetic_energy": "Si 94%", "motion": "stretches Si–Sb"}, {"frequency_cm-1": 346, "symmetry": "E (⊥ c)", "relative_intensity": 100, "raman_active": true, "kinetic_energy": "Si 86%", "motion": "stretches Si–Sb"}]}, "ground_state": {"method": "r²SCAN+rVV10", "program": "dft", "energy_above_hull_meV_per_atom": 40, "magnetic_order": "none"}, "notes_on_the_results": {"notes": ["The Born charges, as means over directions and each element's atoms, are 1.51 for Zn, 0.88 for Si and −1.19 for Sb. A line's dipole needn't follow from the mean Born charges, since their principal values run from −1.55 to −0.86 for Sb."]}, "run_times": {"this_property": ["r²SCAN+rVV10 finite-difference Γ-point phonons with their ground state (8 atoms, 5×5×5 k-mesh): 45 s on 16 vCPUs (AMD EPYC).", "r²SCAN DFPT permittivity and Born charges with their ground state (8 atoms, 5×5×5 k-mesh, 9×9×9 k-mesh for the density and further k-points of its own for the field's response): 1.9 min on 16 vCPUs (AMD EPYC).", "Together these used 43 vCPU-minutes."]}}